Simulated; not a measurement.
{"fragment": "CH3CHCH3", "formula": "C3H7", "face": "η₂-CuAl(001)", "about": "Part of a network of reactions for the thermal atomic layer deposition of CuAl on itself. The slab was cut from the crystal at rev-vdW-DF2's lattice (a = 12.064, b = 4.085, c = 6.914 Å), and is 11.3 Å thick, with its lowest 70% of atoms held and Al and Cu outermost. That cell is monoclinic, with β = 124.9°. In rev-vdW-DF2 it had the lowest surface energy of 43 endings of 6 low-index faces that aren't polar, each in its smallest cell, at chemical potentials midway between those of the film's equilibria with its two neighbouring solids. In rev-vdW-DF2's tests of this slab with Cl, CO and an adatom, a finer k-mesh than the energies' moved an energy of adsorption by up to 0.02 eV (1.6%), a wider cell (where the site was the same) by 0.01 eV (1.1%), and more held layers by 0.05 eV (3.6%), where the percentages are of those energies' mean size. The film is taken to be this form of the crystal, though it may grow in another, or be amorphous.", "method": "Plane-wave PAW DFT. rev-vdW-DF2 made the structures and vibrations, from starts that learned potentials proposed, and r²SCAN+rVV10, optB88-vdW and RPBE are single points on those structures. optB88-vdW is close kin to rev-vdW-DF2, so their agreement shows little, and RPBE has no dispersion, so it binds large fragments too weakly. A star marks what is adsorbed. Each fragment is alone in its cell on a clean face, where a film that grows is crowded and rough. Energies are electronic, with no zero-point energy unless they say so. The slab is Al60Cu55, with its lowest 80 atoms held, in a cell of 1.23 nm² by 27.5 Å, with a dipole correction. Its k-mesh is 2×2 shifted for structures and 3×3 shifted for energies, which are extrapolated from a Gaussian smearing of 0.2 eV. Each energy had a search for lower electronic states. rev-vdW-DF2's also tested for a magnet, and the other methods have spin only where it found one. Free molecules and solids were relaxed in rev-vdW-DF2 too, in cells and meshes of their own, and each method has one cutoff for them and the slab. Atoms count as bonded within 1.22 times the sum of their covalent radii plus 0.1 Å, and hollows of different stacking aren't told apart. Wavenumbers are with the slab held still, so by the reduced mass the stretch of a bond to one of its atoms is too low, by up to about half where that atom is much the lighter.", "search": "The learned potential PET-MAD relaxed 112 starts, which were made by docking it at random sites. It then tried 64 changes to the lowest. Another learned potential relaxed 144 more starts. DFT relaxed 3 of the proposed structures.", "known_errors": ["Against 9 binding energies of H, O and small molecules on Ru, Rh and Ir, derived from measurements, the mean absolute error was 0.33 eV (29% of the mean size) in rev-vdW-DF2, 0.49 (43%) in r²SCAN+rVV10, 0.33 (29%) in optB88-vdW and 0.29 (25%) in RPBE. In rev-vdW-DF2, all of them were too strong. RPBE's error is mostly that of NH₃ and two alkanes, which it binds too weakly or not at all. In rev-vdW-DF2, 7 differences between them of over 0.2 eV (0.61 on average) were 25% off, and 100% had the right sign. So rev-vdW-DF2 missed our pass mark (0.2 eV and 25%, with differences under 50% off and 85% right in sign). Trends between faces are barely tested. No measured case had a halogen, a precursor or a large ligand, or was on Mo or a compound.", "A random 75 early fragments were searched again, about three times as hard and from another seed. In rev-vdW-DF2 that found a state over 0.1 eV lower (3% of a mean formation energy) in 6 of them, by at most 0.8 eV. The larger ones among them had had about 50 to 65 starts on PET-MAD, where later ones have 112."], "first_starts_that_became_something_else_on_PET-MAD": {"CH3CHCH2* + H*": 6}, "formation_energy_eV": {"reaction": "3 CH4(g) → CH3CHCH3* + 2.5 H2(g)", "rev-vdW-DF2": 1.2, "r²SCAN+rVV10": 1.44, "optB88-vdW": 1.1, "RPBE": 2.12, "range": "1.02 eV, 70% of their mean size (0.34 eV without RPBE)", "signs": "agree"}, "in_rev-vdW-DF2": {"bonded": "C to 1 Al", "bonds_to_the_slab_Å": {"C5–Al(s)": [2.03]}, "own_bonds_Å": {"C1–C5": 1.53, "C5–C7": 1.53}, "bader_charge_e": -0.72, "bader_charges_e": {"C1": 0.02, "C5": -0.56, "C7": 0.02}, "work_function_eV": {"clean": 4.09, "with_it": 4.09}, "largest_move_of_a_slab_atom_Å": 0.39, "poses_and_their_eV_above_it_on_the_structures_mesh": [["C to 1 Al", 0.0], ["C to 1 Al", 0.02]], "structure_Å": "C1 0.00 0.00 2.72; H2 0.11 0.17 3.80; H3 0.55 0.83 2.23; H4 0.52 -0.94 2.47; C5 -1.47 -0.01 2.30; H6 -1.97 -0.86 2.81; C7 -2.16 1.28 2.72; H8 -1.69 2.16 2.23; H9 -2.07 1.46 3.81; H10 -3.23 1.29 2.47; Al(s) -1.77 -0.52 0.35"}, "run_times": ["a search for a fragment's poses with the learned potential PET-MAD (125 atoms): 1,045 s on 16 vCPUs (Intel Xeon).", "relaxations with a learned potential, and not DFT (125 atoms): 31 s on one shared H100.", "rev-vdW-DF2 relaxation of a slab, 4 runs (115 to 125 atoms): 109 to 432 s each on 16 vCPUs (Intel Xeon).", "rev-vdW-DF2 single point on a slab, with a search for lower electronic states, 3 runs (115 to 125 atoms): 61 to 741 s each on 16 vCPUs (Intel Xeon).", "r²SCAN+rVV10 single point on a slab, with a search for lower electronic states, 2 runs (115 to 125 atoms): 171 to 242 s each on 16 vCPUs (AMD EPYC).", "optB88-vdW single point on a slab, with a search for lower electronic states, 2 runs (115 to 125 atoms): 61 to 266 s each on 16 vCPUs (AMD EPYC, Intel Xeon).", "RPBE single point on a slab, with a search for lower electronic states, 2 runs (115 to 125 atoms): 40 to 43 s each on 16 vCPUs (AMD EPYC).", "rev-vdW-DF2 force constants of an adsorbate by finite differences in the DFT code, 2 runs (125 atoms): 1,070 to 1,618 s each on 16 vCPUs (Intel Xeon)."]}